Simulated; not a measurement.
{"material": "amorphous Hf₇₆Al₁₄Si₅Zr₅ oxynitride with 33% N", "nominal_atomic_percent": {"Al": 5.27, "Hf": 28.61, "N": 20.58, "O": 41.78, "Si": 1.88, "Zr": 1.88}, "how_its_cells_were_made": "The learned potential PET-MAD-S 1.6 cooled 6 melts of about 100 atoms (starting temperature 4300 to 4500 K) at 95 to 290 K/ps, with its pressure corrected to DFT's, to 45% of their starting temperature, and then to 300 K in a few ps. VASP, in r²SCAN+rVV10 without spin, then relaxed each glass's atoms and volume at 0 K. Springs kept the hot anions from pairing. So fast a quench leaves more disorder than a real glass has, and the composition may really crystallise or unmix.", "cell": "Number 1 of 6. One cell's values scatter about the glass's.", "atoms_in_the_cell": {"Al": 5, "Hf": 29, "N": 21, "O": 42, "Si": 2, "Zr": 2}, "structure": {"method": "A learned potential's quench, last relaxed in r²SCAN+rVV10 by our DFT code.", "cubic_cell_side_angstrom": 10.675, "positions_angstrom": {"Al": [[4.15, 4.64, 1.96], [0.66, 3.98, 2.74], [3.93, 9.14, 3.57], [7.96, 7.32, 10.25], [9.42, 6.48, 2.4]], "Hf": [[10.43, 6.15, 5.65], [6.6, 9.85, 9.29], [6.05, 10.62, 6.16], [5.59, 2.24, 9.97], [5.85, 3.06, 6.83], [4.56, 7.6, 6.19], [8.19, 4.28, 0.96], [5.22, 5.48, 9.71], [1.06, 1.51, 8.23], [10.35, 3.12, 5.65], [2.03, 6.84, 1.15], [2.59, 5.84, 4.47], [7.73, 5.7, 7.15], [1.46, 9.43, 5.97], [2.54, 2.74, 0.05], [8.05, 7.93, 4.99], [3.74, 10.31, 8.4], [9.22, 0.12, 5.91], [8.6, 1.79, 8.89], [2.71, 4.42, 7.79], [10.66, 9.15, 3.04], [2.94, 10.14, 0.79], [4.94, 2.01, 3.12], [6.81, 5.16, 4.07], [1.92, 7.4, 8.73], [8.38, 2.0, 3.14], [5.23, 8.05, 0.92], [7.44, 9.77, 2.47], [1.59, 1.09, 3.37]], "N": [[2.52, 0.58, 6.91], [6.42, 6.85, 5.61], [2.5, 0.87, 9.85], [0.79, 4.75, 4.56], [8.07, 6.33, 1.1], [7.55, 9.97, 4.91], [4.39, 6.11, 0.89], [5.26, 1.0, 8.1], [1.33, 3.39, 9.17], [1.36, 2.46, 1.68], [10.11, 0.38, 9.63], [4.76, 9.8, 10.35], [7.24, 3.68, 2.75], [8.78, 6.05, 4.21], [4.37, 2.85, 1.27], [9.56, 4.64, 6.9], [2.84, 8.61, 7.37], [1.15, 10.41, 1.81], [9.28, 0.1, 2.44], [0.45, 7.36, 2.28], [1.47, 2.96, 6.61]], "O": [[3.81, 7.45, 4.3], [10.05, 4.82, 1.88], [9.05, 2.42, 1.28], [0.16, 8.22, 9.23], [7.09, 4.15, 5.71], [6.58, 0.97, 2.68], [7.16, 8.99, 0.61], [6.45, 4.02, 10.53], [8.93, 7.33, 6.67], [7.81, 0.17, 7.53], [6.18, 7.3, 9.74], [10.55, 9.92, 7.38], [4.63, 9.57, 5.22], [3.79, 0.33, 2.61], [1.09, 5.98, 10.29], [8.45, 8.84, 9.19], [3.89, 3.1, 6.66], [10.14, 9.02, 5.04], [3.37, 8.46, 1.95], [4.71, 4.53, 3.65], [0.46, 0.66, 5.07], [3.51, 5.71, 6.2], [5.87, 5.07, 7.78], [5.53, 9.09, 7.6], [4.09, 3.58, 9.29], [3.49, 6.07, 8.83], [9.89, 1.82, 7.33], [2.12, 9.69, 4.09], [8.64, 1.91, 5.17], [8.54, 6.05, 9.05], [2.37, 5.07, 2.36], [8.69, 8.26, 2.96], [10.48, 2.6, 3.61], [1.1, 5.83, 7.62], [5.66, 8.77, 2.79], [2.47, 8.37, 10.42], [5.7, 1.74, 5.23], [7.0, 2.85, 8.39], [1.4, 7.33, 5.34], [9.24, 3.48, 9.77], [3.09, 2.03, 4.44], [7.18, 0.95, 10.19]], "Si": [[2.77, 2.05, 6.06], [9.96, 9.49, 8.89]], "Zr": [[10.39, 4.97, 9.0], [10.43, 1.02, 0.92]]}}, "density": {"method": "The volume that VASP's r²SCAN+rVV10 gave after the learned potential's quench.", "known_error": "It was 4% from the measured density (root mean square) in 45 oxide glasses and dense films.", "g_per_cm3": 8.89}, "thermal_conductivity": {"method": "Calculated by the harmonic theory of Allen and Feldman, in r²SCAN+rVV10 without spin, by our plane-wave PAW DFT code. That relaxed the cell's atoms again at its volume, to 0.003 eV/Å, and found its force constants by perturbation theory, at 500 eV and Γ. They were interpolated to 4×4×4 wavevectors, with the long-ranged forces of the Born charges. A mode's diffusivity sums its couplings to the others by the heat flux, and we gave that sum's delta function a Gaussian's standard deviation of 1.2 meV, which is four spacings of the lower half of the modes. The modes have Bose–Einstein statistics, and the structure is frozen at every temperature. Anharmonicity, the long free paths of sound waves, any electrons' heat and a film's interfaces are left out.", "known_error": "It usually reads low, and it failed its check on films. For about 55 bulk oxide glasses at room temperature, it gave a median 0.8 of the measured value, and 0.65 to 1.1 for eight in ten. About a quarter of those were measured as diffusivities, which we multiplied by our own heat capacities. For 19 oxide and nitride films the median was 0.8 too, but that range was 0.5 to 1.6, and it predicted the changes between one laboratory's films no better than assuming none. In–Zn and In–Ga–Zn oxides read 0.45 to 0.75, and no oxide of Hf or Zr could be checked. Other temperatures are nearly unchecked, and the cold values can be much lower still, as Si₃N₄'s was at 100 K.", "at_300_k_w_per_m_k": 0.816, "along_x_y_and_z_at_300_k_w_per_m_k": [0.834, 0.832, 0.781], "by_temperature_w_per_m_k": {"100 K": 0.383, "150 K": 0.535, "200 K": 0.657, "250 K": 0.749, "300 K": 0.816, "400 K": 0.901, "500 K": 0.949, "600 K": 0.978}}, "dielectric_response": {"method": "Perturbation theory in r²SCAN+rVV10 by our DFT code, on a shifted 2×2×2 mesh, with the ions' part from the harmonic modes at Γ. One soft mode can dominate that part in a cell.", "known_error": "These weren't themselves checked against measurements. In 356 oxide cells both constants were a median 2% above those of a method in VASP, whose static constant erred by about 25% against measured oxides. That one was 1.6 to 1.8 times too high for five of nine films with much La or Zr, and only 0.4 to 0.6 of the four highest measured constants, those of Nb₂O₅, SrTa₂O₆, LaLuO₃ and a bismuth borate.", "electronic_dielectric_constant": 5.33, "static_dielectric_constant": 29.0, "mean_born_charges_e": {"Al": 3.09, "Hf": 4.91, "N": -3.15, "O": -2.59, "Si": 3.65, "Zr": 4.98}}, "notes_on_the_results": {"remarks": ["1 of the 6 melts showed Bragg peaks at first, and ended amorphous only when cooled again, faster."]}, "run_times": ["r²SCAN+rVV10 relaxation, perturbation theory with a field and Allen–Feldman sums in our DFT code (101 atoms): 770 s on 16 vCPUs (AMD EPYC)."]}